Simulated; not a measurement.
{"formula": "La4SnSbTe2", "space_group": "P2/m", "property": "plasma frequency and Fermi velocity", "method": {"name": "r²SCAN+rVV10", "program": "The DFT code and BoltzTraP2 26.3.1", "known_error": "In our tests on 28 metals, its plasma frequencies missed the measured ones by 13% in the median and were mostly too high, most of all in the magnets Fe and FeSn, at 1.7 and 2.6 times the measured."}, "notes": ["BoltzTraP2 interpolated the bands from 1486 irreducible k-points. The sums over the Fermi surface are at 300 K, without spin–orbit coupling. The plasma frequency is Drude's, unscreened. All electrons are taken to have one mean free path λ, which isn't calculated. Correlations that make electrons heavier are left out."], "structure": {"cell": {"a": 7.979, "b": 4.613, "c": 7.988, "beta": 109.5}, "sites": [["La", "2m", 0.2399, 0, 0.7489], ["La", "2n", 0.2399, 0.5, 0.2447], ["Sn", "1a", 0, 0, 0], ["Sb", "1f", 0, 0.5, 0.5], ["Te", "1e", 0.5, 0.5, 0], ["Te", "1g", 0.5, 0, 0.5]], "relaxed_in": "r²SCAN+rVV10", "starting_structure": "a calculated one from the Alexandria database"}, "values": {"plasma_frequency_eV": 3.03, "rms_fermi_velocity_1e5_m_per_s": 6.31, "resistivity_times_mean_free_path_1e-16_ohm_m2": 33.9, "lowest_plasma_frequency_eV": 3.01, "highest_plasma_frequency_eV": 3.04, "resistivity_times_mean_free_path_along_best_axis_1e-16_ohm_m2": 33.4, "resistivity_times_mean_free_path_along_worst_axis_1e-16_ohm_m2": 34.8}, "ground_state": {"method": "r²SCAN+rVV10", "program": "dft", "energy_above_hull_meV_per_atom": 2, "magnetic_order": "none"}, "notes_on_the_results": {"notes": ["The plasma frequency is 3.04 eV along b, 3.03 at 11° from [101] and 3.01 at 11° from [10−1], with a root mean square of 3.03. On their own k-mesh, these sums have 0.31 states per eV and atom at the Fermi level.", "The resistivity times λ is 33.4 × 10⁻¹⁶ Ω m² at 5° from [101], 33.5 along b and 34.8 at 5° from [10−1], with a harmonic mean of 33.9."]}, "run_times": {"this_property": ["r²SCAN+rVV10 single point with band energies, 7 runs (8 atoms, 150 k-points): from 13 s (bands at 78 k-points) to 58 s (bands at 1,486 k-points) on 16 vCPUs (AMD EPYC), summing to 3.5 min.", "BoltzTraP2, band interpolation and Boltzmann transport, 4 runs (8 atoms, 3 bands): from 2 s (200 irreducible k-points) to 8 s (1,486 irreducible k-points) on 4 vCPUs (AMD EPYC), summing to 16 s.", "Together these used 57 vCPU-minutes."]}}